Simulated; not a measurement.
{"formula": "NaCaPuBr6", "space_group": "P-31c", "property": "magnetic ground state among collinear orders", "method": {"name": "r²SCAN+rVV10", "program": "dft", "known_error": "On compounds of Ce, Yb and the actinides in our tests, it told rightly whether a magnet has a net moment or is an antiferromagnet in 29 of 41, and gave moments to 30 of 43 that have no magnetic order."}, "notes": ["The moments are spins alone, and a site's is that within a sphere whose radius is about 0.4 of its atom's shortest bond.", "The values with spin–orbit coupling rest on a further run, with no atom moved and the spins started along c. All the others leave it out. A small change in an actinide's spin doesn't show that the coupling matters little.", "A partly filled 5f shell has several states in r²SCAN, and a calculation can end in one that is up to 0.1 eV per atom above the lowest, with another gap and another ranking of the magnetic orders.", "The moments on plutonium are the spins alone, without the orbital moment, which opposes the spin and is usually as large or larger. The real moments on plutonium, and their order, may be quite different, or they may vanish. With five 5f electrons plutonium's real moment is about 1 μB at most, and with six it is zero, so a larger spin here doesn't mean a larger real moment.", "r²SCAN puts the filled 5f levels of plutonium too high and the empty ones too low, so the real gap may be much wider than r²SCAN's, as it was by 1.5 to 2 eV in our tests of three dioxides.", "With spin–orbit coupling a gap in r²SCAN+rVV10 is usually too narrow, so it needn't be nearer the real one than the gap without."], "caution": "Some of these results are doubtful; see the notes after them.", "values": {"magnetic_order": "ferromagnetic", "kind_of_order_is_decided_in_this_method": false, "net_moment_μB_per_formula_unit": 5.0, "magnetisation_T": 0.2, "site_moments_μB": {"Pu": 4.8}, "with_spin_orbit": {"sizes_of_spin_moments_μB": {"Pu": 4.64}, "net_spin_moment_μB_per_formula_unit": 4.86}, "without_it_on_the_same_k_points": {"sizes_of_spin_moments_μB": {"Pu": 4.8}, "net_spin_moment_μB_per_formula_unit": 5.0}, "list_of_orders_from_another_structure_or_filling": [{"order": "parallel spins", "energy_meV_per_magnetic_atom": 0}, {"order": "spins opposed in all of the Pu–Pu pairs at 7.28 Å and none at 7.64 Å", "energy_meV_per_magnetic_atom": 0.0}, {"order": "spins opposed in all of the Pu–Pu pairs at 7.28 Å and all at 7.64 Å", "energy_meV_per_magnetic_atom": 0.1}, {"order": "spins opposed in none of the Pu–Pu pairs at 7.28 Å and all at 7.64 Å", "energy_meV_per_magnetic_atom": 0.2}]}, "structure": {"cell": {"a": 7.295, "c": 12.773}, "sites": [["Na", "2b", 0, 0, 0], ["Ca", "2c", "1/3", "2/3", 0.25], ["Pu", "2d", "2/3", "1/3", 0.25], ["Br", "12i", 0.0004, 0.3449, 0.6248]], "relaxed_in": "r²SCAN+rVV10", "starting_structure": "a calculated one from the Alexandria database"}, "ground_state": {"method": "r²SCAN+rVV10", "program": "dft", "energy_above_hull_meV_per_atom": 21}, "notes_on_the_results": {"notes": ["By their coarse meshes of k-points, the list's energies can be several meV off.", "The runs in the list of orders had another structure, spin state or filling of the orbitals than the ground state, so their energies don't measure the coupling of its spins.", "The magnetic order is undecided, since the lowest states are too close to rank with confidence. One of them has opposed spins and no net moment, and the values are for another. The spins lie 7.3 Å or more apart and hardly couple, so they would be paramagnetic at all but the lowest temperatures.", "This is the lowest state found from 14 collinear starts. The list's distances and energies, per Pu, are from rougher runs with fewer k-points, on one structure close to the final one. With the two compared states relaxed and with the full k-points, the best other state (spins opposed in none of the pairs at 7.28 Å and all at 7.64 Å) lies within 0.1 meV per Pu of it. The list leaves out further states, from +0.3 up.", "Parallel spins gain 276 meV per Pu on leaving the crystal's symmetry, under which the electrons share a degenerate level's orbitals equally. That comes from filling some of those orbitals rather than others, together with the distortion, and mostly from the filling if the atoms hardly move.", "Spin–orbit coupling, which the search of orders leaves out, splits an f shell's levels by itself, so the real crystal may gain nothing by distorting.", "A distortion to a lower symmetry strains the crystal by up to 0.5%, which is averaged out in the structure that is given."]}}